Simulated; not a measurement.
{"formula": "CrBr3", "space_group": "R-3", "property": "a calculation that gave no result", "of": "the optical frequencies, with the atoms that move in each", "method": {"name": "lattice dynamics at Γ, starting from the crystal as relaxed in r²SCAN-L", "program": "VASP 6.6.1", "in_general": "The harmonic frequencies at the zone centre of the primitive cell are calculated in the ground state's own method and magnetic order, for a metal or an insulator. They leave out the longitudinal shift, anharmonicity and the rest of the zone, so they can't show that a crystal is stable. Against 15 or more crystals' measurements, r²SCAN's and HSE06's highest frequency was typically 2 or 3% off, more if soft. Our DFT code gives the force constants, or VASP the forces on displaced atoms, from which our own scripts take them. The scripts impose the crystal's symmetry and the acoustic sum rule, and find the modes.", "caveats": ["It is sometimes given in P3, a subgroup of this structure's R-3."]}, "notes": ["Its times may leave out other runs that it had begun."], "structure": {"cell": {"a": 6.396, "c": 19.339}, "sites": [["Cr", "6c", 0, 0, 0.1666], ["Br", "18f", -0.0226, 0.3111, 0.0924]], "relaxed_in": "r²SCAN-L", "starting_structure": "a measured one from the Crystallography Open Database"}, "notes_on_the_results": {"notes": ["The electrons did not reach self-consistency in VASP."]}, "run_times": {"this_calculation": ["VASP, r²SCAN-L forces in one displaced cell for Γ phonons, with its SCF unconverged (16 atoms, 49 k-points, spin-polarised): 45 min on 16 vCPUs (AMD EPYC)."]}}